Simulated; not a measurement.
{"formula": "KTi5Se8", "space_group": "C2/m", "property": "magnetic ground state among collinear orders", "method": {"name": "r²SCAN", "program": "dft", "known_error": "On metals with no moment on V to Ni or in an f shell in our tests, it told rightly whether a magnet has a net moment or is an antiferromagnet in 4 of 7, gave moments to 7 of 18 that have no magnetic order, and made weak magnets' moments several times too large. Its competing phases and elements may have used any of our builds. Put on one zero, their energies agreed within 0.13 meV per atom in nine of ten, but about one magnetic run in fifty ended in another state."}, "notes": ["The moments are spins alone, and a site's is that within a sphere whose radius is about 0.4 of its atom's shortest bond.", "A label such as Ti1 counts that element's sites, in the structure's order.", "Without a U, r²SCAN can turn an insulating sulfide or selenide with moments into a metal, as r²SCAN did GaV₄S₈ in our tests, though most such metals had no gap in HSE06 either.", "r²SCAN can give a metal moments that are too large, or that the real one lacks, and can choose the wrong order."], "caution": "Some of these results are doubtful; see the notes after them.", "values": {"magnetic_order": "antiferromagnetic", "kind_of_order_is_decided_in_this_method": false, "net_moment_μB_per_formula_unit": 0.0, "site_moments_μB": {"Ti1": [0.67, -0.67], "Ti2": [0.57, -0.57], "Ti3": [0.73, -0.73], "Se3": [0.04, -0.04], "Se4": [0.04, -0.04]}, "list_of_orders": [{"order": "parallel spins", "energy_meV_per_magnetic_atom": 0}, {"order": "spins opposed in half of the Ti2–Ti3 pairs at 3.25 Å, none of the Ti2–Ti2 pairs at 3.64 Å, none at 4.13 Å and half of the Ti1–Ti3 pairs at 4.81 Å", "energy_meV_per_magnetic_atom": 0.6}, {"order": "spins opposed in half of the Ti2–Ti3 pairs at 3.25 Å, none of the Ti2–Ti2 pairs at 3.64 Å, all at 4.13 Å and half of the Ti1–Ti3 pairs at 4.81 Å", "energy_meV_per_magnetic_atom": 1.4}, {"order": "the ground state's order (spins opposed in all of the Ti2–Ti3 pairs at 3.25 Å, none of the Ti2–Ti2 pairs at 3.64 Å, all at 4.13 Å and all of the Ti1–Ti3 pairs at 4.81 Å)", "energy_meV_per_magnetic_atom": 2.1}]}, "structure": {"cell": {"a": 18.976, "b": 3.656, "c": 9.149, "beta": 104.54}, "sites": [["K", "2a", 0, 0, 0], ["Ti", "2d", 0, 0.5, 0.5], ["Ti", "4i", 0.1545, 0, 0.491], ["Ti", "4i", 0.2088, 0, 0.8522], ["Se", "4i", 0.0737, 0, 0.6704], ["Se", "4i", 0.26, 0, 0.339], ["Se", "4i", 0.3388, 0, 0.0036], ["Se", "4i", 0.4135, 0, 0.6815]], "relaxed_in": "r²SCAN", "starting_structure": "a calculated one from the Materials Project"}, "ground_state": {"method": "r²SCAN", "program": "dft", "energy_above_hull_meV_per_atom": 0}, "notes_on_the_results": {"notes": ["By their coarse meshes of k-points, the list's energies can be several meV off.", "The magnetic order is undecided, since the lowest states are too close to rank with confidence. One of them has a net moment of 1.9 μB per formula unit, and the values are for another. Spins are opposed in all of the Ti2–Ti3 pairs at 3.21 Å and in none of the Ti3–Ti3 pairs at 3.31 Å.", "This is the lowest state found from 32 collinear starts. The list's distances and energies, per Ti, are from rougher runs with fewer k-points, on the structure relaxed from parallel spins. With the two compared states relaxed and with the full k-points, this state lies 0.5 meV per Ti below parallel spins. The list leaves out further states, from +2.8 up."]}}